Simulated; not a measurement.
{"material": "amorphous SiO₂/largely crystalline HfO₂ with an oxide layer of 75% Al and 25% V", "family": "dipole layers between amorphous silica and largely crystalline hafnia", "design": {"dopant": "V", "codopant": "Al", "share": 75}, "added_cations_1e14_per_cm2": {"Al": 5.44, "V": 1.81}, "method": "Learned potentials made this structure. NEP89 quenched the two films, and PET-MAD relaxed them, and then, with every mass set to 25 u, melted the middle of the stack at 5000 K, held it at 3200 K for 4.5 ps, cooled it to 1400 K in 9 ps and then to 100 K, and relaxed it. r²SCAN at 500 eV (PAW, Γ point, dipole correction) then relaxed it for up to 12 steps, towards 0.12 eV/Å. Atoms tagged 0 stayed where the potentials put them, and those tagged 2 moved as one body. The undoped stacks' and crystalline oxides' values were calculated beforehand in the DFT code, with the same PAW files. A threshold shift is the vacuum step of a blank, which is the same stack with a layer of HfO₂, less this stack's.", "check_against_measurements": "This method missed its check: for six elements, differences between mean shifts were 0.32 V off, where 0.25 was allowed and predicting no change gives 0.44. That supports a large change's direction, and not its size. The other quantities are unchecked. Measured with Al alone, in other stacks: +40 mV for each 10¹⁴/cm² (Suarez-Segovia et al., IEEE Electron Device Letters), and +0.12 V for 0.56 nm of its oxide (Zheng et al., IEEE Transactions on Electron Devices, 2022). No measured shift was compared for V.", "limits": "There is no silicon channel, gate metal or fixed charge, and the layer was put at the interface by hand. The potentials have no explicit long-range electrostatics. PET-MAD's energies favour large dipoles more than r²SCAN's do, so it probably exaggerates differences between layers. The slab's free faces can set its gap. The melt's height is fixed by an assumed volume for each oxide, which the added thickness mostly repeats.", "note": "This is one small glass. Its step scatters from glass to glass by 0.6 to 1.2 V, depending on the layer, so only the mean of many is a prediction. A state's shares are as the DFT code divides it among the atoms, and another division would give other shares.", "zero_of_the_shifts": "The blank only adds HfO₂ to HfO₂, which should shift nothing, yet its vacuum step lies 0.26 ± 0.05 V from that of the stack with no layer, for an unknown cause. So the zero of these shifts is unsure by about that much, and those from the blank were mostly more negative than the measured ones.", "threshold_shift_of_all_cells_V": {"mean": 0.284, "standard_error": 0.077, "cells": 127, "mean_from_the_stack_with_no_layer": 0.555}, "r2SCAN": {"vacuum_step_hafnia_less_silica_eV": -0.911, "slab_gap_eV": 1.796, "highest_filled_state_shares": {"Si": 0.0, "O": 0.95, "Hf": 0.05, "Al": 0.0, "V": 0.0}, "lowest_empty_state_shares": {"Si": 0.0, "O": 0.22, "Hf": 0.04, "Al": 0.0, "V": 0.74}, "threshold_shift_V": -0.873, "largest_force_left_eV_per_angstrom": 0.076, "dopants": {"Al": {"effective_coordination_number": 4.26, "oxygen_bond_angstrom": 1.812, "share_of_its_oxygens_on_Si": 0.45, "share_of_its_oxygens_on_Hf": 0.55}, "V": {"effective_coordination_number": 3.96, "oxygen_bond_angstrom": 1.722, "share_of_its_oxygens_on_Si": 0.11, "share_of_its_oxygens_on_Hf": 0.44}}, "Si_O_Si_bridges": 39, "oxygens_on_one_Si": 18, "O_O_bonds": 0}, "structure_from_the_learned_potentials": {"cell_angstrom": [10.5, 10.5, 29.0], "elements": "Si Si Si O O Si O Si O O O O O Si O Si O Si O O O Si O O Si O O O O O Si Si Si O Si Si O Si O O O O Si O Si O O O O O Si Si O O O Si Si O O O Si O O Si O O O O O O O O O O Hf O Hf Hf Hf O O Hf O O O O O O Hf Hf O Hf Hf O O Hf Hf O O Hf Hf Hf O O O Hf O Hf O Hf Hf O O O O O Hf O O Hf O O O O O O O O O O Hf O O O O O Hf O O Hf O O O Hf O O O O O Al O Al O O V Al O O O O V Al O Al O Al", "tags": "0111111110000101010111011111001000110011111001111100000000010000100101112111222211211221122121221212212121112212111211221111212112112221212222211111111111111111111111", "positions_angstrom": [[6.223, 4.49, 6.595], [6.102, 4.534, 9.659], [8.198, 2.541, 10.789], [2.75, 0.844, 12.677], [10.3, 4.914, 12.559], [0.973, 4.398, 11.519], [0.797, 4.67, 9.907], [10.412, 8.697, 18.445], [7.379, 1.154, 14.558], [4.187, 0.811, 5.944], [7.568, 8.087, 6.046], [6.368, 3.982, 8.123], [7.666, 4.291, 5.847], [4.342, 6.178, 16.657], [9.73, 7.758, 7.527], [4.098, 1.387, 11.926], [4.166, 2.169, 8.138], [9.025, 8.651, 15.982], [9.373, 4.705, 7.781], [8.686, 2.424, 12.383], [2.984, 6.582, 17.531], [1.26, 1.19, 12.083], [4.89, 8.663, 6.399], [5.434, 1.008, 12.728], [9.003, 8.592, 11.944], [6.556, 6.034, 10.043], [1.919, 8.782, 11.675], [6.489, 9.179, 10.461], [3.679, 10.112, 8.238], [10.27, 10.38, 7.255], [7.237, 10.293, 9.504], [9.988, 9.17, 8.268], [6.169, 7.696, 6.855], [6.127, 0.39, 8.42], [6.916, 7.619, 10.02], [3.932, 4.516, 11.575], [9.416, 6.224, 5.498], [9.2, 7.764, 5.992], [9.376, 3.118, 9.843], [0.92, 2.806, 12.085], [5.162, 7.55, 16.353], [10.025, 9.258, 10.903], [1.056, 9.482, 10.486], [8.571, 9.499, 8.946], [10.389, 3.931, 8.794], [9.978, 7.734, 12.95], [7.786, 1.047, 10.357], [6.893, 3.501, 10.646], [2.405, 5.07, 11.77], [7.595, 8.617, 16.744], [9.216, 4.729, 6.151], [3.746, 9.859, 6.618], [6.428, 7.874, 8.478], [5.076, 3.48, 5.989], [2.205, 9.547, 6.077], [0.645, 10.102, 5.921], [0.906, 2.618, 6.252], [0.977, 9.071, 8.889], [0.717, 1.18, 5.45], [4.517, 4.583, 10.058], [3.995, 2.358, 6.518], [5.842, 6.102, 6.557], [2.51, 2.918, 6.126], [4.596, 0.791, 8.901], [4.333, 0.807, 10.458], [0.59, 2.769, 7.872], [10.373, 3.712, 5.575], [1.285, 0.618, 10.562], [10.183, 8.895, 5.226], [9.353, 4.65, 14.82], [3.816, 2.944, 11.88], [4.833, 5.208, 12.676], [9.832, 4.636, 21.952], [4.393, 5.708, 20.078], [7.18, 6.51, 16.451], [2.699, 1.575, 18.478], [1.084, 0.501, 22.244], [6.332, 8.409, 23.341], [2.828, 3.163, 23.344], [6.332, 9.883, 21.952], [1.599, 10.39, 15.259], [9.924, 1.483, 19.358], [6.332, 1.911, 21.759], [1.145, 0.62, 20.144], [6.447, 5.653, 14.917], [4.58, 1.866, 23.717], [1.082, 1.871, 23.717], [4.41, 0.866, 20.095], [2.838, 10.193, 19.23], [9.832, 3.165, 23.344], [2.834, 9.886, 21.958], [9.826, 5.637, 19.352], [6.329, 3.162, 23.343], [8.234, 9.742, 12.739], [1.082, 7.119, 23.717], [9.835, 8.414, 23.346], [6.707, 1.625, 19.179], [2.832, 1.913, 21.758], [8.073, 5.049, 17.571], [4.582, 0.499, 22.243], [4.58, 5.748, 22.237], [5.524, 8.858, 17.928], [6.335, 7.16, 21.755], [10.231, 3.561, 18.911], [8.078, 1.866, 23.715], [9.526, 3.701, 16.934], [0.978, 6.784, 14.594], [2.842, 6.97, 19.649], [8.083, 7.116, 23.71], [1.081, 5.753, 22.241], [6.238, 5.334, 19.265], [1.078, 4.313, 23.77], [8.222, 2.295, 18.011], [8.188, 0.809, 20.176], [9.853, 2.03, 14.677], [4.581, 4.308, 23.765], [1.553, 5.807, 16.185], [3.56, 9.7, 17.36], [9.838, 1.916, 21.76], [2.833, 8.412, 23.344], [3.134, 2.291, 16.057], [6.471, 7.191, 18.592], [0.022, 5.637, 17.403], [4.147, 8.571, 19.513], [8.08, 4.309, 23.766], [8.023, 5.322, 20.171], [9.834, 9.886, 21.957], [6.185, 0.161, 18.086], [1.476, 8.557, 19.044], [6.331, 4.633, 21.952], [3.559, 2.784, 19.83], [2.769, 3.946, 18.287], [4.584, 7.114, 23.71], [2.831, 7.163, 21.757], [9.843, 7.165, 21.758], [9.874, 10.196, 18.456], [8.081, 5.748, 22.239], [1.207, 5.86, 20.101], [2.829, 4.636, 21.955], [8.082, 0.498, 22.244], [4.584, 9.556, 23.768], [8.081, 9.558, 23.769], [1.084, 9.562, 23.774], [1.405, 8.799, 13.629], [4.791, 0.302, 15.271], [9.418, 10.04, 15.198], [8.181, 7.494, 11.059], [0.244, 0.315, 13.002], [3.092, 8.575, 14.492], [5.088, 4.791, 14.319], [9.496, 7.567, 19.078], [9.843, 6.251, 13.993], [8.788, 7.218, 15.179], [5.452, 3.278, 19.37], [5.743, 1.411, 14.4], [0.172, 0.785, 15.682], [5.323, 3.054, 14.592], [1.101, 3.881, 16.054], [10.424, 8.379, 16.82], [0.37, 1.771, 17.167], [2.109, 2.757, 17.154], [8.879, 0.615, 13.637], [3.654, 5.416, 15.393], [3.286, 9.923, 15.616], [5.405, 5.21, 17.371], [9.666, 3.422, 13.545]]}, "structure_after_r2SCAN": {"cell_angstrom": [10.5, 10.5, 29.0], "elements": "Si Si Si O O Si O Si O O O O O Si O Si O Si O O O Si O O Si O O O O O Si Si Si O Si Si O Si O O O O Si O Si O O O O O Si Si O O O Si Si O O O Si O O Si O O O O O O O O O O Hf O Hf Hf Hf O O Hf O O O O O O Hf Hf O Hf Hf O O Hf Hf O O Hf Hf Hf O O O Hf O Hf O Hf Hf O O O O O Hf O O Hf O O O O O O O O O O Hf O O O O O Hf O O Hf O O O Hf O O O O O Al O Al O O V Al O O O O V Al O Al O Al", "tags": "0111111110000101010111011111001000110011111001111100000000010000100101112111222211211221122121221212212121112212111211221111212112112221212222211111111111111111111111", "positions_angstrom": [[6.223, 4.49, 6.595], [6.195, 4.574, 9.646], [8.245, 2.554, 10.794], [2.941, 0.943, 12.633], [10.461, 4.974, 12.468], [1.12, 4.458, 11.42], [0.856, 4.706, 9.828], [10.968, 8.927, 18.284], [7.677, 1.244, 14.513], [4.187, 0.811, 5.944], [7.568, 8.087, 6.046], [6.368, 3.982, 8.123], [7.666, 4.291, 5.847], [4.76, 6.389, 16.481], [9.73, 7.758, 7.527], [4.282, 1.516, 11.902], [4.166, 2.169, 8.138], [9.47, 8.792, 15.895], [9.373, 4.705, 7.781], [8.823, 2.481, 12.358], [3.428, 6.816, 17.359], [1.465, 1.274, 11.989], [4.89, 8.663, 6.399], [5.682, 1.199, 12.626], [9.16, 8.668, 11.906], [6.744, 6.042, 10.032], [2.06, 8.858, 11.578], [6.522, 9.182, 10.465], [3.679, 10.112, 8.238], [10.27, 10.38, 7.255], [7.245, 10.313, 9.51], [9.988, 9.17, 8.268], [6.169, 7.696, 6.855], [6.127, 0.39, 8.42], [7.016, 7.65, 9.998], [4.06, 4.635, 11.519], [9.416, 6.224, 5.498], [9.2, 7.764, 5.992], [9.417, 3.13, 9.85], [1.108, 2.877, 11.957], [5.6, 7.743, 16.136], [10.115, 9.46, 10.887], [1.151, 9.568, 10.435], [8.571, 9.499, 8.946], [10.389, 3.931, 8.794], [10.21, 7.791, 12.808], [7.817, 1.066, 10.358], [6.943, 3.518, 10.648], [2.528, 5.17, 11.677], [8.025, 8.793, 16.605], [9.216, 4.729, 6.151], [3.746, 9.859, 6.618], [6.428, 7.874, 8.478], [5.076, 3.48, 5.989], [2.205, 9.547, 6.077], [0.645, 10.102, 5.921], [0.906, 2.618, 6.252], [0.977, 9.071, 8.889], [0.717, 1.18, 5.45], [4.608, 4.683, 9.995], [3.995, 2.358, 6.518], [5.842, 6.102, 6.557], [2.51, 2.918, 6.126], [4.596, 0.791, 8.901], [4.416, 0.86, 10.459], [0.59, 2.769, 7.872], [10.373, 3.712, 5.575], [1.473, 0.685, 10.478], [10.183, 8.895, 5.226], [9.608, 4.775, 14.741], [3.978, 3.068, 11.869], [4.995, 5.369, 12.556], [10.435, 4.932, 21.737], [4.966, 5.956, 19.865], [7.564, 6.666, 16.219], [3.35, 1.782, 18.16], [1.686, 0.798, 22.03], [6.935, 8.706, 23.127], [3.431, 3.459, 23.129], [6.935, 10.18, 21.738], [1.952, 10.512, 15.131], [10.48, 1.728, 19.174], [6.935, 2.207, 21.544], [1.748, 0.952, 19.913], [6.847, 5.847, 14.643], [5.183, 2.163, 23.502], [1.685, 2.168, 23.502], [4.991, 1.138, 19.881], [3.408, 10.444, 19.018], [10.435, 3.461, 23.13], [3.436, 10.182, 21.744], [10.428, 5.87, 19.205], [6.932, 3.458, 23.129], [8.425, 9.778, 12.788], [1.685, 7.416, 23.503], [10.438, 8.71, 23.131], [7.214, 1.821, 18.996], [3.435, 2.21, 21.544], [8.419, 5.211, 17.38], [5.185, 0.796, 22.029], [5.183, 6.044, 22.023], [6.048, 9.07, 17.685], [6.938, 7.456, 21.54], [10.702, 3.788, 18.742], [8.681, 2.163, 23.501], [9.909, 3.912, 16.777], [1.306, 6.867, 14.411], [3.443, 7.231, 19.455], [8.686, 7.413, 23.496], [1.684, 6.049, 22.027], [6.822, 5.532, 19.038], [1.681, 4.61, 23.556], [8.71, 2.498, 17.79], [8.748, 1.062, 19.965], [10.153, 2.173, 14.6], [5.184, 4.604, 23.55], [1.978, 6.001, 16.031], [4.027, 9.838, 17.158], [10.441, 2.212, 21.546], [3.436, 8.708, 23.129], [3.478, 2.536, 15.7], [6.932, 7.379, 18.363], [0.422, 5.858, 17.226], [4.721, 8.839, 19.32], [8.683, 4.605, 23.552], [8.601, 5.609, 19.963], [10.437, 10.182, 21.743], [6.677, 0.388, 17.876], [2.026, 8.826, 18.885], [6.934, 4.93, 21.737], [4.101, 3.029, 19.55], [3.222, 4.16, 18.045], [5.186, 7.411, 23.496], [3.434, 7.459, 21.542], [10.446, 7.462, 21.543], [10.44, 10.43, 18.247], [8.684, 6.044, 22.025], [1.809, 6.118, 19.899], [3.432, 4.932, 21.741], [8.685, 0.794, 22.03], [5.187, 9.853, 23.554], [8.684, 9.854, 23.555], [1.687, 9.858, 23.559], [1.67, 8.89, 13.547], [5.083, 0.478, 15.105], [9.804, 10.187, 15.112], [8.324, 7.594, 11.0], [0.456, 0.419, 12.927], [3.394, 8.66, 14.341], [5.448, 4.977, 14.158], [10.062, 7.802, 18.935], [10.149, 6.336, 13.869], [9.229, 7.363, 15.099], [5.991, 3.51, 19.119], [6.068, 1.584, 14.287], [0.556, 0.952, 15.558], [5.741, 3.25, 14.458], [1.487, 4.106, 15.867], [10.917, 8.545, 16.659], [0.886, 1.974, 16.999], [2.555, 2.95, 16.906], [9.15, 0.68, 13.584], [4.057, 5.608, 15.238], [3.632, 10.018, 15.446], [5.839, 5.426, 17.165], [9.826, 3.518, 13.478]]}, "run_times": ["melt and quench of 2 cells with the learned potential PET-MAD, 64 runs (166 atoms): 2,394 to 5,449 s each on 4 vCPUs (AMD EPYC, Intel Xeon).", "r²SCAN relaxation, 128 runs (166 atoms): 111 to 646 s each on 16 vCPUs (AMD EPYC, Intel Xeon).", "HSE06 single point, 4 runs (166 atoms): 408 to 1,117 s each on 16 vCPUs (AMD EPYC, Intel Xeon)."]}